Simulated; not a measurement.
{"material": "amorphous SiO₂/largely crystalline HfO₂ with an oxide layer of 75% Ac and 25% Eu", "family": "dipole layers between amorphous silica and largely crystalline hafnia", "design": {"dopant": "Eu", "codopant": "Ac", "share": 75}, "added_cations_1e14_per_cm2": {"Ac": 5.44, "Eu": 1.81}, "method": "Learned potentials made this structure. NEP89 quenched the two films, and PET-MAD relaxed them, and then, with every mass set to 25 u, melted the middle of the stack at 5000 K, held it at 3200 K for 4.5 ps, cooled it to 1400 K in 9 ps and then to 100 K, and relaxed it. r²SCAN in VASP at 420 eV (PAW, Γ point, dipole correction) then relaxed it for up to 12 steps, towards 0.12 eV/Å. Atoms tagged 0 stayed where the potentials put them, and those tagged 2 moved as one body. A threshold shift is the vacuum step of a blank, which is the same stack with a layer of HfO₂, less this stack's. The learned potential is poor for open 4f shells, so it melted Y in place of Eu, and only the DFT relaxation tells the two apart. There Eu is trivalent, with its 4f electrons held in the core, so their levels are left out of the gap. Our DFT code has no PAW file of Eu, Gd or Yb with 4f in the core, so VASP calculated these cells. The undoped ones are our DFT code's.", "check_against_measurements": "This method missed its check: for six elements, differences between mean shifts were 0.32 V off, where 0.25 was allowed and predicting no change gives 0.44. That supports a large change's direction, and not its size. The other quantities are unchecked. No measured shift was compared for Ac. No measured shift was compared for Eu.", "limits": "There is no silicon channel, gate metal or fixed charge, and the layer was put at the interface by hand. The potentials have no explicit long-range electrostatics. PET-MAD's energies favour large dipoles more than r²SCAN's do, so it probably exaggerates differences between layers. The slab's free faces can set its gap. The melt's height is fixed by an assumed volume for each oxide, which the added thickness mostly repeats.", "note": "This is one small glass. Its step scatters from glass to glass by 0.6 to 1.2 V, depending on the layer, so only the mean of many is a prediction. A state's shares are of its weight inside VASP's PAW spheres, and another division would give other shares.", "zero_of_the_shifts": "The blank only adds HfO₂ to HfO₂, which should shift nothing, yet its vacuum step lies 0.26 ± 0.05 V from that of the stack with no layer, for an unknown cause. So the zero of these shifts is unsure by about that much, and those from the blank were mostly more negative than the measured ones.", "threshold_shift_of_all_cells_V": {"mean": -0.591, "standard_error": 0.068, "cells": 127, "mean_from_the_stack_with_no_layer": -0.326}, "r2SCAN": {"vacuum_step_hafnia_less_silica_eV": -0.587, "slab_gap_eV": 3.523, "highest_filled_state_shares": {"O": 0.92, "Si": 0.0, "Hf": 0.07, "Ac": 0.01, "Eu": 0.01}, "lowest_empty_state_shares": {"O": 0.15, "Si": 0.0, "Hf": 0.85, "Ac": 0.0, "Eu": 0.0}, "threshold_shift_V": 0.133, "largest_force_left_eV_per_angstrom": 0.059, "dopants": {"Ac": {"effective_coordination_number": 5.49, "oxygen_bond_angstrom": 2.523, "share_of_its_oxygens_on_Si": 0.35, "share_of_its_oxygens_on_Hf": 0.61}, "Eu": {"effective_coordination_number": 6.41, "oxygen_bond_angstrom": 2.358, "share_of_its_oxygens_on_Si": 0.23, "share_of_its_oxygens_on_Hf": 0.85}}, "Si_O_Si_bridges": 43, "oxygens_on_one_Si": 10, "O_O_bonds": 0}, "structure_from_the_learned_potentials": {"cell_angstrom": [10.5, 10.5, 30.0], "elements": "O O Si Si Si O O O Si O O Si O O Si O Si O Si Si O O O O O Si O Si O O O O Si O Si Si O O Si O O O O Si O O O O O O Si O O Si O O O O O O Si O Si O Si Si O O O Si Si O O O O O O O Hf O O Hf O Hf O Hf Hf O Hf O Hf Hf O O Hf O O O Hf O O O O O O Hf O O Hf O O Hf O O Hf O Hf O Hf O Hf Hf Hf O Hf O Hf O O O Hf O O O O O O O O O Hf O O Hf O Ac O O O O Ac O Eu O O Ac Ac Eu Ac O O Ac O O", "tags": "11100011100110011011101000011110000000100010011110101111001111101011100022111121112122111221121122212221122111211111211112212211121212112211111211111111111111111111", "positions_angstrom": [[4.896, 8.602, 10.27], [9.206, 0.757, 13.644], [1.254, 8.372, 9.427], [5.177, 0.056, 6.932], [10.236, 8.836, 7.317], [8.065, 0.122, 8.631], [8.729, 4.54, 14.388], [2.75, 8.961, 8.941], [6.147, 2.746, 11.518], [1.141, 4.42, 7.711], [4.697, 5.555, 5.751], [1.287, 2.58, 11.87], [9.321, 0.609, 10.925], [2.021, 5.082, 5.346], [1.091, 3.98, 6.145], [1.318, 8.578, 11.024], [6.007, 8.831, 11.42], [6.965, 6.523, 6.894], [7.878, 0.56, 10.174], [4.624, 4.111, 9.318], [1.175, 6.718, 9.202], [5.476, 10.496, 8.494], [8.123, 6.708, 9.376], [4.266, 1.364, 6.532], [8.49, 2.088, 6.902], [3.159, 6.142, 5.877], [2.283, 10.496, 5.561], [4.156, 9.703, 9.376], [8.361, 6.893, 15.785], [1.839, 2.495, 10.353], [3.21, 4.918, 9.541], [9.384, 10.019, 6.521], [2.674, 8.983, 6.075], [4.204, 9.258, 6.652], [2.622, 1.268, 6.545], [8.585, 3.684, 6.558], [8.774, 4.814, 7.738], [2.877, 6.382, 7.464], [2.869, 1.682, 9.422], [6.706, 0.15, 6.325], [2.934, 7.616, 5.193], [1.292, 8.655, 6.906], [10.182, 2.827, 12.036], [8.154, 0.487, 7.052], [1.854, 2.555, 5.966], [7.042, 9.946, 10.965], [4.078, 2.626, 8.944], [5.273, 9.223, 12.799], [5.499, 4.014, 10.682], [9.471, 7.399, 7.125], [7.583, 4.767, 13.181], [7.084, 4.106, 5.967], [8.226, 5.379, 11.82], [9.912, 1.187, 12.302], [7.093, 1.961, 10.44], [6.853, 7.476, 11.644], [10.009, 3.853, 5.712], [5.543, 4.683, 8.114], [1.026, 6.199, 12.346], [6.389, 5.549, 13.896], [8.202, 6.782, 10.998], [9.452, 7.646, 11.52], [0.474, 7.705, 12.129], [2.164, 1.002, 8.104], [9.288, 5.591, 15.56], [2.068, 5.464, 8.527], [2.204, 3.404, 12.871], [3.536, 0.447, 10.287], [5.0, 1.896, 12.226], [8.352, 6.4, 7.757], [6.032, 5.204, 6.641], [10.206, 9.215, 8.898], [9.354, 3.286, 23.163], [1.848, 10.147, 22.544], [0.892, 6.634, 19.159], [5.911, 5.998, 19.529], [2.143, 1.709, 20.959], [7.969, 9.889, 15.881], [3.291, 8.547, 22.992], [2.189, 7.6, 16.989], [8.524, 7.167, 19.307], [0.612, 0.197, 20.99], [9.933, 8.63, 24.807], [5.721, 3.504, 21.674], [1.879, 1.552, 24.469], [3.06, 1.51, 22.806], [1.476, 2.261, 16.896], [4.798, 5.538, 21.85], [1.671, 5.131, 13.873], [4.108, 3.329, 22.958], [8.666, 1.368, 22.958], [1.498, 8.629, 18.611], [4.68, 9.125, 15.854], [6.79, 4.703, 23.703], [5.848, 0.006, 21.987], [5.335, 1.636, 15.403], [9.745, 6.98, 22.922], [7.192, 7.693, 24.734], [5.916, 6.567, 23.782], [4.786, 3.48, 19.766], [9.859, 10.122, 22.667], [1.484, 3.502, 22.669], [1.96, 8.598, 24.622], [6.813, 1.951, 22.476], [3.407, 9.604, 18.104], [0.606, 6.873, 24.382], [1.702, 6.762, 22.684], [4.723, 1.525, 21.201], [3.6, 0.688, 19.567], [2.382, 4.794, 20.824], [1.872, 4.978, 24.692], [6.516, 2.665, 18.752], [6.554, 3.923, 17.232], [1.484, 0.137, 19.2], [4.272, 0.476, 16.624], [0.19, 8.793, 20.454], [8.699, 5.19, 22.924], [3.199, 1.834, 17.843], [0.81, 3.519, 20.628], [6.975, 9.446, 20.671], [9.995, 6.891, 20.485], [3.003, 5.123, 22.983], [0.491, 3.335, 24.363], [5.606, 6.566, 16.406], [8.362, 8.49, 23.329], [9.875, 1.37, 24.651], [4.225, 7.702, 17.4], [9.859, 4.936, 21.135], [9.886, 1.744, 21.126], [7.359, 10.283, 23.327], [3.96, 5.288, 19.629], [9.895, 5.161, 24.704], [1.001, 3.449, 18.614], [5.376, 8.338, 22.545], [7.463, 6.867, 22.221], [3.731, 7.372, 19.501], [3.921, 6.714, 24.044], [4.287, 10.471, 23.23], [0.32, 5.992, 15.179], [7.964, 1.548, 17.973], [5.632, 7.855, 20.347], [7.288, 3.495, 20.361], [4.151, 9.545, 20.783], [0.667, 10.22, 24.257], [1.121, 0.972, 12.379], [3.594, 0.447, 13.209], [2.517, 0.751, 15.554], [3.316, 5.855, 14.371], [1.882, 3.835, 15.779], [0.579, 8.561, 13.459], [8.056, 9.7, 18.36], [7.1, 3.254, 12.775], [7.34, 5.98, 17.849], [5.408, 0.876, 18.488], [6.008, 8.353, 18.378], [7.977, 1.861, 15.557], [4.708, 4.396, 15.56], [1.251, 5.523, 17.281], [10.495, 9.667, 15.36], [9.389, 4.913, 17.022], [10.366, 9.017, 17.639], [6.529, 8.047, 14.682], [3.516, 5.37, 17.678], [10.32, 1.442, 16.267]]}, "structure_after_r2SCAN": {"cell_angstrom": [10.5, 10.5, 30.0], "elements": "O O Si Si Si O O O Si O O Si O O Si O Si O Si Si O O O O O Si O Si O O O O Si O Si Si O O Si O O O O Si O O O O O O Si O O Si O O O O O O Si O Si O Si Si O O O Si Si O O O O O O O Hf O O Hf O Hf O Hf Hf O Hf O Hf Hf O O Hf O O O Hf O O O O O O Hf O O Hf O O Hf O O Hf O Hf O Hf O Hf Hf Hf O Hf O Hf O O O Hf O O O O O O O O O Hf O O Hf O Ac O O O O Ac O Eu O O Ac Ac Eu Ac O O Ac O O", "tags": "11100011100110011011101000011110000000100010011110101111001111101011100022111121112122111221121122212221122111211111211112212211121212112211111211111111111111111111", "positions_angstrom": [[4.927, 8.578, 10.222], [9.204, 0.784, 13.622], [1.257, 8.362, 9.418], [5.177, 0.056, 6.932], [10.236, 8.836, 7.317], [8.065, 0.122, 8.631], [8.703, 4.488, 14.304], [2.754, 8.938, 8.913], [6.128, 2.719, 11.464], [1.141, 4.42, 7.711], [4.697, 5.555, 5.751], [1.311, 2.579, 11.843], [9.327, 0.649, 10.904], [2.021, 5.082, 5.346], [1.091, 3.98, 6.145], [1.341, 8.541, 11.005], [6.013, 8.832, 11.393], [6.965, 6.523, 6.894], [7.883, 0.573, 10.171], [4.62, 4.11, 9.32], [1.156, 6.709, 9.17], [5.476, 10.496, 8.494], [8.12, 6.715, 9.356], [4.266, 1.364, 6.532], [8.49, 2.088, 6.902], [3.159, 6.142, 5.877], [2.283, 10.496, 5.561], [4.152, 9.688, 9.376], [8.367, 6.855, 15.682], [1.818, 2.499, 10.309], [3.212, 4.925, 9.531], [9.384, 10.019, 6.521], [2.674, 8.983, 6.075], [4.204, 9.258, 6.652], [2.622, 1.268, 6.545], [8.585, 3.684, 6.558], [8.774, 4.814, 7.738], [2.877, 6.382, 7.464], [2.874, 1.673, 9.426], [6.706, 0.15, 6.325], [2.934, 7.616, 5.193], [1.292, 8.655, 6.906], [10.21, 2.857, 12.017], [8.154, 0.487, 7.052], [1.854, 2.555, 5.966], [7.047, 9.962, 10.96], [4.073, 2.627, 8.935], [5.262, 9.214, 12.758], [5.501, 4.025, 10.668], [9.471, 7.399, 7.125], [7.55, 4.717, 13.117], [7.084, 4.106, 5.967], [8.195, 5.342, 11.76], [9.922, 1.216, 12.289], [7.086, 1.974, 10.365], [6.882, 7.489, 11.621], [10.009, 3.853, 5.712], [5.543, 4.683, 8.114], [1.068, 6.138, 12.274], [6.351, 5.495, 13.825], [8.209, 6.763, 10.982], [9.487, 7.588, 11.487], [0.509, 7.648, 12.103], [2.164, 1.002, 8.104], [9.26, 5.531, 15.475], [2.068, 5.464, 8.527], [2.27, 3.377, 12.823], [3.518, 0.426, 10.268], [4.97, 1.855, 12.11], [8.352, 6.4, 7.757], [6.032, 5.204, 6.641], [10.206, 9.215, 8.898], [9.308, 3.188, 23.099], [1.802, 10.048, 22.48], [0.885, 6.546, 19.137], [5.844, 5.945, 19.534], [2.082, 1.626, 20.918], [7.907, 9.857, 15.848], [3.245, 8.448, 22.929], [2.177, 7.526, 16.963], [8.53, 7.098, 19.31], [0.568, 0.099, 20.938], [9.887, 8.532, 24.744], [5.68, 3.425, 21.654], [1.833, 1.453, 24.405], [3.014, 1.412, 22.742], [1.43, 2.163, 16.828], [4.753, 5.43, 21.84], [1.665, 5.073, 13.821], [4.062, 3.23, 22.895], [8.619, 1.269, 22.894], [1.496, 8.517, 18.596], [4.592, 9.072, 15.805], [6.743, 4.604, 23.64], [5.805, -0.08, 21.952], [5.143, 1.548, 15.31], [9.699, 6.882, 22.858], [7.145, 7.595, 24.67], [5.87, 6.468, 23.719], [4.757, 3.409, 19.762], [9.813, 10.023, 22.604], [1.438, 3.404, 22.606], [1.914, 8.5, 24.559], [6.768, 1.842, 22.408], [3.412, 9.521, 18.085], [0.559, 6.774, 24.319], [1.656, 6.664, 22.62], [4.659, 1.422, 21.166], [3.556, 0.612, 19.533], [2.352, 4.7, 20.777], [1.825, 4.879, 24.628], [6.479, 2.588, 18.748], [6.499, 3.805, 17.209], [1.506, 0.001, 19.206], [4.192, 0.402, 16.634], [0.189, 8.691, 20.446], [8.652, 5.092, 22.86], [3.111, 1.736, 17.85], [0.784, 3.428, 20.573], [6.901, 9.388, 20.613], [10.006, 6.802, 20.462], [2.956, 5.024, 22.92], [0.445, 3.236, 24.3], [5.568, 6.501, 16.363], [8.315, 8.391, 23.265], [9.829, 1.271, 24.587], [4.19, 7.655, 17.304], [9.86, 4.85, 21.104], [9.842, 1.644, 21.093], [7.312, 10.185, 23.263], [3.928, 5.21, 19.584], [9.849, 5.062, 24.64], [0.967, 3.352, 18.575], [5.329, 8.24, 22.482], [7.423, 6.773, 22.211], [3.663, 7.284, 19.431], [3.875, 6.615, 23.98], [4.24, 10.372, 23.167], [0.296, 5.905, 15.09], [7.923, 1.498, 18.006], [5.534, 7.826, 20.254], [7.245, 3.452, 20.358], [4.077, 9.444, 20.749], [0.621, 10.121, 24.193], [1.124, 0.978, 12.353], [3.608, 0.445, 13.292], [2.4, 0.641, 15.608], [3.241, 5.841, 14.414], [1.853, 3.709, 15.681], [0.611, 8.49, 13.437], [8.053, 9.622, 18.329], [7.092, 3.2, 12.715], [7.307, 5.923, 17.808], [5.34, 0.837, 18.435], [5.975, 8.252, 18.321], [7.941, 1.838, 15.567], [4.678, 4.314, 15.521], [1.232, 5.428, 17.221], [10.455, 9.612, 15.328], [9.329, 4.83, 16.929], [10.376, 8.927, 17.63], [6.492, 8.0, 14.627], [3.514, 5.251, 17.646], [10.238, 1.397, 16.295]]}, "run_times": ["melt and quench of 2 cells with the learned potential PET-MAD, 64 runs (164 atoms): 3,180 to 7,196 s each on 4 vCPUs (AMD EPYC).", "r²SCAN relaxation in VASP, 128 runs (164 atoms): 1,221 to 12,076 s each on 16 vCPUs (AMD EPYC, Intel Xeon).", "HSE06 single point in VASP, 4 runs (164 atoms): 1,514 to 2,201 s each on 16 vCPUs (AMD EPYC)."]}